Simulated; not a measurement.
{"formula": "Cu3NbSe2S2", "space_group": "Cmm2", "property": "infrared spectrum", "method": {"name": "r²SCAN, from the harmonic vibrations at Γ and the Born charges", "program": "dft", "known_error": "In our tests of r²SCAN on 200 measured infrared and Raman lines of 41 crystals, half of the frequencies were within 1.6% and nine in ten within 7%, soft ones worst, but no intensity was compared with a measurement."}, "notes": ["By symmetry, the optical modes are 3A2, seen in Raman spectra alone; and 6A1 + 6B1 + 6B2, seen in both Raman and infrared spectra.", "Only a few kinds of bond are examined in naming a mode's motion, so it may also stretch others.", "The lines are at their harmonic, transverse frequencies. Stability away from Γ wasn't calculated. Intensities are areas, averaged over directions and for a mole of the formula as it's written. A relative one has the largest as 100, and is null where symmetry forbids the line. Brackets give the direction of the field that is absorbed. Only the main shares of the kinetic energy are given.", "The remaining notes are on the crystal's structure and ground state.", "r²SCAN puts Cu's and Ag's filled d levels too high, so such a compound's gap is typically 0.6 to 1.1 eV too narrow, and can close."], "structure": {"cell": {"a": 7.763, "b": 8.004, "c": 5.568}, "sites": [["Cu", "2a", 0, 0, 0], ["Cu", "4c", 0.25, 0.25, 0.4815], ["Nb", "2a", 0, 0, 0.4952], ["Se", "4d", 0.2585, 0, 0.7445], ["S", "4e", 0, 0.2344, 0.2519]], "relaxed_in": "r²SCAN", "starting_structure": "a calculated one from the Materials Project"}, "values": {"infrared_active_lines": 18, "strongest_line_cm-1": 423, "its_intensity_km_per_mol": 172, "total_intensity_km_per_mol": 388, "highest_polar_longitudinal_frequency_cm-1": 432, "lines": [{"frequency_cm-1": 81, "symmetry": "B1 (∥ a)", "relative_intensity": 0, "raman_active": true, "kinetic_energy": "Cu 69%, Se 27%"}, {"frequency_cm-1": 83, "symmetry": "A2", "relative_intensity": null, "raman_active": true, "kinetic_energy": "Cu 74%, Se 20%"}, {"frequency_cm-1": 85, "symmetry": "B2 (∥ b)", "relative_intensity": 0, "raman_active": true, "kinetic_energy": "Cu 84%"}, {"frequency_cm-1": 126, "symmetry": "B1 (∥ a)", "relative_intensity": 0, "raman_active": true, "kinetic_energy": "Cu 74%, Nb 17%"}, {"frequency_cm-1": 130, "symmetry": "A1 (∥ c)", "relative_intensity": 0, "raman_active": true, "kinetic_energy": "Cu 77%, Nb 19%"}, {"frequency_cm-1": 134, "symmetry": "B2 (∥ b)", "relative_intensity": 0, "raman_active": true, "kinetic_energy": "Cu 73%, Nb 23%"}, {"frequency_cm-1": 158, "symmetry": "A2", "relative_intensity": null, "raman_active": true, "kinetic_energy": "Se 78%, Cu 22%"}, {"frequency_cm-1": 158, "symmetry": "B1 (∥ a)", "relative_intensity": 0, "raman_active": true, "kinetic_energy": "Se 57%, Cu 38%"}, {"frequency_cm-1": 161, "symmetry": "B2 (∥ b)", "relative_intensity": 1, "raman_active": true, "kinetic_energy": "Se 62%, Cu 28%"}, {"frequency_cm-1": 161, "symmetry": "A1 (∥ c)", "relative_intensity": 0, "raman_active": true, "kinetic_energy": "Se 73%"}, {"frequency_cm-1": 168, "symmetry": "B1 (∥ a)", "relative_intensity": 2, "raman_active": true, "kinetic_energy": "Cu 53%, Se 39%"}, {"frequency_cm-1": 180, "symmetry": "A1 (∥ c)", "relative_intensity": 2, "raman_active": true, "kinetic_energy": "Cu 61%, Se 34%"}, {"frequency_cm-1": 183, "symmetry": "B2 (∥ b)", "relative_intensity": 2, "raman_active": true, "kinetic_energy": "Cu 61%, Nb 21%, S 18%"}, {"frequency_cm-1": 241, "symmetry": "B2 (∥ b)", "relative_intensity": 0, "raman_active": true, "kinetic_energy": "S 85%", "motion": "stretches Cu–S"}, {"frequency_cm-1": 253, "symmetry": "B1 (∥ a)", "relative_intensity": 0, "raman_active": true, "kinetic_energy": "S 74%, Cu 23%", "motion": "stretches Cu–S"}, {"frequency_cm-1": 259, "symmetry": "A1 (∥ c)", "relative_intensity": 0, "raman_active": true, "kinetic_energy": "S 82%", "motion": "stretches Cu–S"}, {"frequency_cm-1": 261, "symmetry": "A2", "relative_intensity": null, "raman_active": true, "kinetic_energy": "S 95%", "motion": "stretches Cu–S"}, {"frequency_cm-1": 290, "symmetry": "A1 (∥ c)", "relative_intensity": 11, "raman_active": true, "kinetic_energy": "Se 49%, Nb 27%, S 20%"}, {"frequency_cm-1": 327, "symmetry": "B1 (∥ a)", "relative_intensity": 44, "raman_active": true, "kinetic_energy": "Nb 57%, Se 35%"}, {"frequency_cm-1": 417, "symmetry": "A1 (∥ c)", "relative_intensity": 64, "raman_active": true, "kinetic_energy": "S 77%, Nb 21%", "motion": "stretches Nb–S"}, {"frequency_cm-1": 423, "symmetry": "B2 (∥ b)", "relative_intensity": 100, "raman_active": true, "kinetic_energy": "S 67%, Nb 31%", "motion": "stretches Nb–S"}]}, "ground_state": {"method": "r²SCAN", "program": "dft", "energy_above_hull_meV_per_atom": 0, "magnetic_order": "none"}, "notes_on_the_results": {"notes": ["The Born charges, as means over directions and each element's atoms, are 0.26 for Cu, 1.95 for Nb, −0.65 for Se and −0.72 for S. A line's dipole needn't follow from the mean Born charges, since their principal values run from −1.51 to −0.18 for Se and from −1.76 to −0.16 for S."]}, "run_times": {"this_property": ["r²SCAN DFPT Γ-point phonons, permittivity and Born charges with their ground state (8 atoms, 96 k-points, further k-points of its own for the field's response): 42 s on 16 vCPUs (AMD EPYC)."]}}